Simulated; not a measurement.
{"film": "amorphous In–Ga oxide (In:Ga = 1:5)", "defect": "one added H", "method": "Plane-wave PAW DFT in VASP 6.6.1, with the potentials In_d, Ga_d_GW, Zn, O and H, at 450 eV, in a periodic amorphous cell of about 72 metal atoms, made self-consistent at the one k-point (¼, ¼, ¼). Each run begins with a rough one in PBEsol, which in a charged cell gives a BRMIX warning, as it starts from neutral atoms. Every run is a single point at a structure that r²SCAN relaxed in our DFT code, in a cell that a learned potential had quenched. A defect's structure is a minimum from a search about one site. It needn't be the lowest there, nor its charge the stable one. The cell has one defect for about 100 O, and a uniform background cancels any charge. Its O are matched to the perfect film's by the least movement, which also names any vacant site, and a distance from the defect is from the nearest of that site and its H. The O K edge is the absorption of X-rays by one O's 1s electron, in the dipole approximation, as the mean of three polarisations. The cell is made self-consistent, without spin, with a whole 1s electron or half of one taken from that O and from the cell, in the meta-GGA r²SCAN or LAK. With that density held, the empty levels are found at four special k-points. A line's energy is its level, plus the cost in total energy of the whole hole in the same functional, plus one constant for each method, which puts crystalline ZnO's highest peak at 537.6 eV, the median of seven published spectra, which span 1.1 eV. Lines are Gaussians, 1 eV wide at half height, and there are no vibrations or excitations of a second electron. Everything is for 528 to 548 eV. The edge is where the cross-section first reaches 0.25 Mb, the mean energy is weighted by it, and a peak is a maximum that stands out by 3% of the highest. An initial-state shift is the depth of r²SCAN's 1s level with no hole, less the mean in the perfect cell. For that, the levels of the half of the atoms that lie furthest from the defect are aligned with the perfect cell's. The O is the hydroxyl's, or at a vacancy the one within 4 Å whose level the vacancy changes most, up or down. It's compared with the O at the same site of the perfect film. A film's spectrum would be the mean over all its O. The initial-state shifts aren't corrected for the charged defect's periodic images or background. In, Ga and Zn count as bonded to O within 2.65, 2.35 and 2.5 Å, and to H within 2.45, 2.2 and 2.25, and H to O within 1.3.", "film's_making": "The film is modelled by 8 cubic, periodic and stoichiometric cells of 180 atoms, with no surface and no hydrogen of their own. A learned potential cooled each from a melt, at 10 K/ps from 1,900 to 700 K, at no pressure. r²SCAN relaxed the cells to zero pressure, though a cube keeps a shear stress of about 1 GPa, and aged them: it put a vacancy (neutral, and +2) or a proton at each O, or a hydride beside each metal atom, relaxed, undid that and relaxed again, and kept any form that was over 0.04 eV lower with no O–O or metal–metal bond. A wider search can still find lower ones. A sputtered or ALD film isn't made so, and its structure may differ.", "known_errors": "At three sites in r²SCAN with a whole hole, a 3×3×3 mesh in place of the four k-points changed the cross-section by 1% on average, and moved the edge and peaks by at most 0.1 eV, though a faint peak can come or go. No larger cell was tried, and no second code has repeated a spectrum.", "lab_check": "Six measured peaks of crystalline β-Ga₂O₃, In₂O₃ and Mg(OH)₂ were compared with our nearest ones. On the scale that we had fixed beforehand, from the highest peaks of ZnO and MgO, r²SCAN's with a whole hole were 1.0 eV off on average, or 30% of the peaks' spacing, which misses our bar of 15%. That matched different peaks of MgO, so after seeing the spectra we set the scale here on ZnO alone. On it the miss is 0.5 eV (15%) with a whole hole in either functional, which is no fresh test. Half a hole does as well on the oxides, but gives no separate first peak in the hydroxide. The heights weren't checked, and we found no measured spectrum of a film like these or of a defect.", "series": "O K edges: added H atoms in amorphous In–Ga oxide (In:Ga = 1:5)", "cell": {"name": "cell 4, site 110", "atoms_with_no_defect": "In12 Ga60 O108", "side_Å": 13.06, "film's_density_g/cm³": 5.5}, "charge": "+1", "hydrogen_is": "a hydroxyl", "atoms_within_4_Å_of_the_defect_or_described_below,_by_their_numbers_in_this_cell,_xyz_in_Å": "H 180: 0.00 0.00 0.00; O 110: 0.86 -0.07 -0.46; O 94: -1.20 1.34 0.75; Ga 43: 1.50 1.69 -0.77; O 87: -0.43 -1.39 1.96; Ga 56: 1.00 -1.81 -1.54; O 175: -0.93 -1.86 -1.55; Ga 16: -1.95 1.97 -0.78; O 177: -1.02 1.50 -2.26; Ga 55: 1.24 -0.85 2.51; O 119: -2.89 -0.88 0.35; In 10: -2.15 -0.10 2.17; Ga 33: -0.51 2.41 2.10; O 174: 1.27 1.95 2.31; Ga 52: -2.24 -2.39 -0.41; O 134: 0.86 3.23 0.00; Ga 58: 3.36 -0.56 0.08; In 2: -1.12 -0.47 -3.22; O 153: 2.88 -0.36 1.87; O 129: 3.28 1.24 -0.53; O 126: 2.92 -1.71 -1.28; O 111: 0.92 -1.39 -3.34; O 98: 1.77 2.08 -2.56; O 84: 1.21 -3.53 -0.83; Ga 25: -0.03 -3.40 2.00; O 135: -1.47 1.41 3.41", "about_this_form": ["The film doesn't go back once this defect is undone, so its changes include a lasting rearrangement."], "O": "atom 110", "is": "a hydroxyl's O", "neighbours_(and_how_many_O_each_metal_has)": "Ga at 1.90 Å (4 O), Ga at 2.06 Å (5 O); H at 0.977 Å", "from_the_defect_Å": 0.98, "in_the_perfect_film": "Ga at 1.88 Å (4 O), Ga at 1.98 Å (5 O), Ga at 2.18 Å (5 O)", "moved_from_there_Å": 0.57, "initial-state_shift_in_r²SCAN_eV": 0.93, "of_which_the_change_from_the_perfect_film_eV": 0.96, "absorption_in_the_perfect_film": {"cross-section_in_Mb_at_every_0.5_eV_from_528_eV": {"r²SCAN, whole hole": "0.00 0.00 0.00 0.00 0.00 0.00 0.03 0.10 0.23 0.36 0.58 0.94 1.19 1.19 1.17 1.15 0.95 0.78 0.67 0.56 0.48 0.51 0.62 0.77 0.83 0.71 0.56 0.43 0.36 0.34 0.33 0.30 0.28 0.28 0.28 0.28 0.28 0.30 0.32 0.33 0.33", "r²SCAN, half a hole": "0.00 0.00 0.00 0.00 0.00 0.01 0.04 0.10 0.18 0.28 0.52 0.83 1.03 1.11 1.24 1.29 1.18 1.10 0.95 0.74 0.62 0.64 0.80 1.02 1.01 0.87 0.75 0.61 0.51 0.47 0.43 0.39 0.36 0.34 0.33 0.32 0.33 0.36 0.37 0.37 0.36", "LAK, whole hole": "0.00 0.00 0.00 0.00 0.00 0.01 0.03 0.12 0.25 0.36 0.58 0.94 1.16 1.12 1.10 1.14 0.97 0.77 0.64 0.52 0.45 0.48 0.59 0.71 0.77 0.68 0.55 0.44 0.36 0.33 0.32 0.31 0.29 0.28 0.28 0.27 0.27 0.30 0.32 0.32 0.32"}, "peaks_in_eV_(and_Mb)": {"r²SCAN, whole hole": "534.2 (1.22), 539.9 (0.83)", "r²SCAN, half a hole": "535.3 (1.29), 539.7 (1.05)", "LAK, whole hole": "534.1 (1.17), 535.4 (1.15), 539.9 (0.77)"}, "edge_eV": {"r²SCAN, whole hole": 532.07, "r²SCAN, half a hole": 532.38, "LAK, whole hole": 532.01}, "mean_energy_eV": {"r²SCAN, whole hole": 538.23, "r²SCAN, half a hole": 538.6, "LAK, whole hole": 538.23}}, "absorption_with_the_defect": {"cross-section_in_Mb_at_every_0.5_eV_from_528_eV": {"r²SCAN, whole hole": "0.00 0.00 0.00 0.00 0.00 0.00 0.00 0.00 0.00 0.00 0.02 0.08 0.19 0.36 0.68 1.02 1.18 1.29 1.45 1.44 1.33 1.03 0.83 0.79 0.77 0.75 0.73 0.67 0.52 0.39 0.33 0.32 0.34 0.36 0.37 0.38 0.36 0.34 0.33 0.34 0.36", "r²SCAN, half a hole": "0.00 0.00 0.00 0.00 0.00 0.00 0.00 0.00 0.00 0.01 0.04 0.08 0.14 0.27 0.47 0.74 0.92 0.93 0.92 1.03 1.19 1.23 1.22 1.15 1.09 1.10 1.13 1.06 0.85 0.61 0.48 0.45 0.45 0.46 0.48 0.47 0.43 0.40 0.39 0.41 0.40", "LAK, whole hole": "0.00 0.00 0.00 0.00 0.00 0.00 0.00 0.00 0.00 0.00 0.02 0.07 0.17 0.32 0.63 0.98 1.22 1.39 1.52 1.42 1.28 1.00 0.77 0.73 0.70 0.69 0.71 0.68 0.56 0.42 0.34 0.33 0.35 0.36 0.35 0.36 0.36 0.34 0.34 0.33 0.34"}, "peaks_in_eV_(and_Mb)": {"r²SCAN, whole hole": "537.2 (1.47)", "r²SCAN, half a hole": "538.6 (1.23), 541.0 (1.13), 545.0 (0.48)", "LAK, whole hole": "537.0 (1.52)"}, "edge_eV": {"r²SCAN, whole hole": 534.22, "r²SCAN, half a hole": 534.44, "LAK, whole hole": 534.31}, "mean_energy_eV": {"r²SCAN, whole hole": 539.46, "r²SCAN, half a hole": 540.19, "LAK, whole hole": 539.47}}, "change_from_the_perfect_film_eV": {"edge": {"r²SCAN, whole hole": 2.16, "r²SCAN, half a hole": 2.06, "LAK, whole hole": 2.3}, "mean energy": {"r²SCAN, whole hole": 1.23, "r²SCAN, half a hole": 1.59, "LAK, whole hole": 1.24}}, "run_times": ["r²SCAN ground state, with core levels and field gradients, in VASP, 2 runs (180 to 181 atoms): 614 to 686 s each on 16 vCPUs (Intel Xeon).", "r²SCAN single point with a core hole, and its absorption at that density, in VASP, 2 runs (180 to 181 atoms): 1,613 to 1,948 s each on 16 vCPUs (AMD EPYC).", "r²SCAN single point with half a core hole, and its absorption at that density, in VASP, 2 runs (180 to 181 atoms): 1,931 to 1,979 s each on 16 vCPUs (Intel Xeon).", "LAK single point with a core hole, and its absorption at that density, in VASP, 2 runs (180 to 181 atoms): 2,171 to 2,342 s each on 16 vCPUs (AMD EPYC, Intel Xeon).", "LAK ground state, with core levels and field gradients, in VASP, 2 runs (180 to 181 atoms): 647 to 755 s each on 16 vCPUs (AMD EPYC, Intel Xeon)."]}